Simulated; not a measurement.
{"formula": "Tb5O4(SeO3)2Cl3", "space_group": "C2/m", "property": "dielectric response", "method": {"name": "r²SCAN perturbation theory, at 0 K", "program": "our DFT code", "known_error": "In our tests against measurements, in r²SCAN, electronic permittivities of main-group and closed-shell compounds were typically 4% too high (65 crystals), and static ones under 20 were 4% off (85, mostly measured at room temperature); in oxides with 4f in the core, three electronic ones were within 7% and four static ones under 30 were 1 to 22% off."}, "notes": ["The indices and the reflectance, at normal incidence, hold well below the gap and above the vibrations, and the polarisability is by Clausius and Mossotti's relation. A single permittivity is a mean over directions, and the single index and the reflectance follow from the mean electronic permittivity. The principal indices are listed lowest first, and the birefringence is their spread.", "Tensors have x along a and y in the plane of a and b, and a Born tensor is that of the atom at its site's listed position, with a row for each direction of the field. An element's sites are numbered in the structure's order.", "The listed frequencies are harmonic, at Γ and transverse, with each degenerate set given once. Stability away from Γ wasn't calculated.", "The remaining notes are on the crystal's structure and ground state.", "Tb is calculated as trivalent, with its 4f electrons held in the core, so their moment and levels are left out. Its PAW file is pslibrary's, regenerated with an added f projector that was set by agreement with VASP.", "Tb's filled 4f level can really lie above the anions' bands, and narrow the gap greatly.", "The gap in r²SCAN is usually too narrow, unless a real 4f level lies inside it."], "structure": {"cell": {"a": 12.186, "b": 5.455, "c": 9.811, "beta": 90.62}, "sites": [["Tb", "2a", 0, 0, 0], ["Tb", "4i", 0.2876, 0, 0.8961], ["Tb", "4i", 0.4012, 0, 0.235], ["Se", "4i", 0.0923, 0, 0.3159], ["Cl", "2d", 0, 0.5, 0.5], ["Cl", "4i", 0.1641, 0, 0.6497], ["O", "4i", 0.2257, 0, 0.2843], ["O", "8j", 0.0563, 0.2375, 0.2048], ["O", "8j", 0.1441, 0.2543, 0.9408]], "relaxed_in": "r²SCAN", "starting_structure": "a calculated one from the Materials Project"}, "values": {"static_permittivity": 16.3, "electronic_permittivity": 3.65, "ionic_permittivity": 12.7, "refractive_index": 1.91, "principal_refractive_indices": [1.843, 1.919, 1.965], "birefringence": 0.122, "reflectance_below_the_gap": 0.098, "electronic_polarisability_Å3_per_formula_unit": 36.5, "static_permittivity_tensor": [[12.2, 0, 0.84], [0, 28.6, 0], [0.84, 0, 8.21]], "electronic_permittivity_tensor": [[3.78, 0, 0.18], [0, 3.68, 0], [0.18, 0, 3.48]], "born_charges_e": [{"site": "Tb1", "mean": 3.82, "tensor": [[4.6, 0, -0.26], [0, 3.28, 0], [-0.25, 0, 3.6]]}, {"site": "Tb2", "mean": 3.63, "tensor": [[3.78, 0, 0.38], [0, 4.01, 0], [0.34, 0, 3.09]]}, {"site": "Tb3", "mean": 4.06, "tensor": [[4.31, 0, 0.27], [0, 4.22, 0], [0.62, 0, 3.66]]}, {"site": "Se", "mean": 3.15, "tensor": [[3.73, 0, 0.29], [0, 3.12, 0], [0.09, 0, 2.6]]}, {"site": "Cl1", "mean": -1.43, "tensor": [[-1.0, 0, -0.46], [0, -1.13, 0], [-0.46, 0, -2.16]]}, {"site": "Cl2", "mean": -1.3, "tensor": [[-1.3, 0, -0.32], [0, -1.3, 0], [-0.23, 0, -1.29]]}, {"site": "O1", "mean": -1.93, "tensor": [[-3.76, 0, 0.84], [0, -1.1, 0], [0.01, 0, -0.92]]}, {"site": "O2", "mean": -1.96, "tensor": [[-1.78, 0.5, -0.36], [0.34, -2.33, 0.78], [-0.02, 0.3, -1.76]]}, {"site": "O3", "mean": -2.45, "tensor": [[-2.5, -0.2, -0.2], [-0.09, -2.67, 0.05], [-0.22, 0.08, -2.17]]}], "infrared_active_frequencies_cm-1": [47, 80, 99, 102, 108, 117, 127, 137, 138, 151, 154, 180, 186, 199, 207, 224, 237, 258, 317, 338, 345, 368, 418, 428, 470, 518, 585, 622, 700, 906], "permittivity_that_each_adds": [6.61, 0.54, 0.02, 0.18, 0.34, 0.05, 0.15, 0.0, 0.22, 0.15, 0.1, 0.81, 0.03, 0.02, 0.04, 0.26, 0.28, 0.07, 0.27, 0.65, 0.92, 0.15, 0.05, 0.0, 0.23, 0.14, 0.02, 0.19, 0.12, 0.09], "other_optical_frequencies_cm-1": [53, 76, 88, 108, 123, 133, 142, 155, 162, 170, 199, 199, 220, 226, 266, 344, 380, 402, 416, 416, 455, 494, 560, 579, 625, 715, 908], "highest_polar_longitudinal_frequency_cm-1": 946}, "ground_state": {"method": "r²SCAN", "program": "our DFT code", "energy_above_hull_meV_per_atom": 1, "magnetic_order_without_4f_moments": "none"}, "notes_on_the_results": {"notes": ["Of the 12.7 that the ions add to the mean permittivity, 6.61 comes from the vibration at 47 cm⁻¹ (kinetic energy 35% Cl, 32% O and 25% Tb). The polar vibrations' mean frequency, weighted by what each adds and taken over inverse squares, is 63 cm⁻¹.", "The lowest optical vibration's kinetic energy is 35% Cl, 32% O and 25% Tb, and the highest one's 90% O.", "The structure's symmetry forbids piezoelectricity."]}, "run_times": {"this_property": ["Our DFT code, r²SCAN DFPT Γ-point phonons, permittivity and Born charges with their ground state (20 atoms, 30 k-points): 9.3 min on 16 vCPUs (AMD EPYC)."]}}